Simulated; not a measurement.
{"material": "amorphous SiO₂/largely crystalline HfO₂ with an oxide layer of 50% W and 50% Zr", "family": "dipole layers between amorphous silica and largely crystalline hafnia", "design": {"dopant": "W", "codopant": "Zr", "share": 50}, "added_cations_1e14_per_cm2": {"W": 3.63, "Zr": 3.63}, "method": "Learned potentials made this structure. NEP89 quenched the two films, and PET-MAD relaxed them, and then, with every mass set to 25 u, melted the middle of the stack at 5000 K, held it at 3200 K for 4.5 ps, cooled it to 1400 K in 9 ps and then to 100 K, and relaxed it. r²SCAN at 500 eV (PAW, Γ point, dipole correction) then relaxed it for up to 12 steps, towards 0.12 eV/Å. Atoms tagged 0 stayed where the potentials put them, and those tagged 2 moved as one body. The undoped stacks' and crystalline oxides' values were calculated beforehand in the DFT code, with the same PAW files. A threshold shift is the vacuum step of a blank, which is the same stack with a layer of HfO₂, less this stack's.", "check_against_measurements": "This method missed its check: for six elements, differences between mean shifts were 0.32 V off, where 0.25 was allowed and predicting no change gives 0.44. That supports a large change's direction, and not its size. The other quantities are unchecked. No measured shift was compared for W. No measured shift was compared for Zr.", "limits": "There is no silicon channel, gate metal or fixed charge, and the layer was put at the interface by hand. The potentials have no explicit long-range electrostatics. PET-MAD's energies favour large dipoles more than r²SCAN's do, so it probably exaggerates differences between layers. The slab's free faces can set its gap. The melt's height is fixed by an assumed volume for each oxide, which the added thickness mostly repeats.", "note": "This is one small glass. Its step scatters from glass to glass by 0.6 to 1.2 V, depending on the layer, so only the mean of many is a prediction. A state's shares are as the DFT code divides it among the atoms, and another division would give other shares.", "zero_of_the_shifts": "The blank only adds HfO₂ to HfO₂, which should shift nothing, yet its vacuum step lies 0.26 ± 0.05 V from that of the stack with no layer, for an unknown cause. So the zero of these shifts is unsure by about that much, and those from the blank were mostly more negative than the measured ones. This layer's mean shift is negative from the blank and positive from the stack with no layer, so the calculation doesn't show which way it moves a threshold.", "threshold_shift_of_all_cells_V": {"mean": -0.053, "standard_error": 0.065, "cells": 128, "mean_from_the_stack_with_no_layer": 0.211}, "r2SCAN": {"vacuum_step_hafnia_less_silica_eV": -2.233, "slab_gap_eV": 2.579, "highest_filled_state_shares": {"Si": 0.02, "O": 0.96, "Hf": 0.01, "W": 0.0, "Zr": 0.01}, "lowest_empty_state_shares": {"Si": 0.0, "O": 0.38, "Hf": 0.03, "W": 0.56, "Zr": 0.04}, "threshold_shift_V": 0.617, "largest_force_left_eV_per_angstrom": 0.09, "dopants": {"W": {"effective_coordination_number": 4.3, "oxygen_bond_angstrom": 1.818, "share_of_its_oxygens_on_Si": 0.06, "share_of_its_oxygens_on_Hf": 0.39}, "Zr": {"effective_coordination_number": 4.93, "oxygen_bond_angstrom": 2.061, "share_of_its_oxygens_on_Si": 0.25, "share_of_its_oxygens_on_Hf": 0.4}}, "Si_O_Si_bridges": 45, "oxygens_on_one_Si": 6, "O_O_bonds": 0}, "structure_from_the_learned_potentials": {"cell_angstrom": [10.5, 10.5, 30.0], "elements": "Si O Si O O O O O O Si O O O O Si Si O Si O Si O O O O Si O Si Si O O Si O O Si Si Si O O O Si O Si O O O Si Si Si Si O O O O O O O O O O O Si Si O O Si O O Si O O O O Hf O O O O O O O O O O O Hf Hf Hf O Hf O O O O O Hf Hf O O Hf O Hf O O O Hf O O O O Hf Hf O O Hf O O O O Hf Hf O O Hf Hf O O Hf O O Hf O O O Hf Hf O O O Hf O Hf O Hf O O O W Zr O Zr O O Zr O O O O Zr W O O W O O W O O O O O O O", "tags": "1110101011001010111000011000011000001001101011011110011011100010000111001111212221121112122211122121222212112221222121112112111221111221122122221111111111111111111111111111", "positions_angstrom": [[4.411, 10.184, 12.954], [10.238, 1.064, 10.338], [2.312, 8.619, 11.59], [9.895, 1.526, 6.252], [3.453, 3.484, 12.49], [2.95, 8.216, 5.53], [3.018, 9.731, 17.328], [3.954, 6.67, 8.955], [9.16, 2.941, 11.786], [9.527, 1.363, 11.804], [7.539, 0.433, 5.484], [5.524, 9.154, 5.455], [1.518, 7.188, 11.703], [8.316, 4.594, 7.896], [7.419, 9.539, 12.678], [4.426, 3.384, 8.778], [4.393, 10.445, 14.542], [7.157, 5.018, 8.999], [1.98, 2.313, 10.568], [0.412, 2.685, 6.795], [1.203, 8.597, 7.441], [1.874, 0.763, 8.42], [1.94, 2.366, 6.379], [7.135, 6.669, 9.365], [6.965, 8.08, 10.247], [10.326, 4.081, 6.23], [7.068, 9.426, 5.925], [8.041, 10.284, 8.525], [0.317, 2.795, 8.424], [5.398, 8.442, 10.129], [0.685, 10.256, 13.449], [9.375, 7.399, 7.476], [2.1, 6.208, 7.024], [9.219, 7.242, 5.858], [4.06, 9.236, 6.185], [2.875, 1.327, 7.23], [0.021, 1.193, 13.069], [3.12, 4.274, 8.45], [8.546, 5.795, 5.533], [8.711, 4.487, 11.599], [5.919, 10.082, 12.439], [1.636, 7.568, 6.252], [7.475, 8.097, 11.805], [5.764, 4.244, 8.425], [7.575, 4.406, 10.435], [3.404, 2.298, 11.329], [8.265, 1.59, 6.361], [4.113, 8.261, 9.204], [0.494, 6.597, 10.57], [4.532, 2.827, 10.295], [7.685, 9.529, 9.88], [0.289, 7.352, 5.325], [3.415, 0.221, 6.186], [9.887, 5.56, 11.163], [2.833, 8.808, 10.043], [9.588, 9.929, 8.189], [8.098, 4.968, 13.028], [3.72, 0.906, 12.066], [8.371, 0.259, 12.099], [7.849, 1.303, 7.939], [10.303, 8.498, 8.239], [2.657, 5.803, 8.499], [1.416, 5.806, 9.515], [7.112, 9.356, 7.557], [8.732, 4.411, 6.352], [4.313, 8.902, 7.736], [8.168, 8.371, 5.324], [0.958, 1.696, 9.457], [1.245, 9.746, 12.002], [10.384, 7.889, 9.758], [4.19, 2.051, 7.875], [7.878, 3.098, 5.859], [0.78, 10.011, 18.286], [1.774, 6.236, 16.194], [0.704, 6.212, 20.925], [10.477, 8.99, 16.863], [0.737, 4.278, 24.675], [4.315, 5.97, 21.031], [4.239, 4.279, 24.675], [0.738, 9.528, 24.676], [9.49, 1.869, 22.666], [4.156, 8.521, 20.926], [7.679, 3.259, 20.831], [7.738, 9.526, 24.675], [3.786, 9.767, 19.304], [5.786, 7.39, 20.517], [5.874, 2.2, 20.553], [4.24, 9.527, 24.675], [2.678, 7.093, 20.502], [5.989, 9.844, 22.856], [5.987, 1.871, 22.666], [9.49, 9.844, 22.855], [7.588, 8.454, 20.645], [4.509, 7.263, 16.179], [0.508, 4.856, 19.183], [2.488, 8.377, 24.246], [4.235, 7.087, 24.613], [2.483, 0.881, 19.076], [9.49, 3.127, 24.248], [0.666, 0.856, 21.077], [4.239, 5.712, 23.145], [7.741, 4.278, 24.676], [7.741, 7.086, 24.616], [4.24, 1.837, 24.623], [9.329, 7.379, 20.587], [2.488, 4.596, 22.857], [6.578, 1.114, 18.906], [4.34, 0.658, 20.904], [9.49, 4.591, 22.853], [5.989, 3.127, 24.249], [9.49, 8.376, 24.247], [7.951, 0.641, 20.977], [0.739, 7.085, 24.62], [4.24, 0.465, 23.15], [2.483, 7.123, 22.662], [5.799, 2.372, 13.666], [0.74, 1.836, 24.621], [0.889, 3.325, 20.364], [7.693, 4.739, 19.438], [9.886, 2.36, 17.144], [2.491, 1.874, 22.668], [9.251, 3.959, 15.744], [7.853, 9.918, 19.218], [2.489, 3.129, 24.25], [8.017, 1.569, 16.696], [9.768, 6.452, 15.048], [9.511, 1.966, 20.561], [5.99, 4.595, 22.858], [5.99, 7.12, 22.664], [2.524, 2.068, 20.614], [7.687, 5.966, 21.044], [0.718, 4.094, 17.242], [6.209, 3.51, 18.713], [7.74, 0.462, 23.148], [0.738, 5.714, 23.146], [2.125, 5.946, 18.808], [5.012, 1.389, 16.8], [7.739, 1.836, 24.618], [0.74, 0.464, 23.149], [5.831, 9.094, 18.968], [7.741, 5.711, 23.146], [9.492, 7.12, 22.664], [5.989, 8.377, 24.246], [2.49, 9.848, 22.858], [1.824, 0.109, 14.505], [6.585, 3.704, 16.177], [4.535, 3.466, 13.987], [6.178, 7.726, 17.308], [4.168, 3.169, 20.465], [9.042, 8.448, 15.521], [9.348, 6.014, 19.044], [4.021, 4.775, 17.206], [7.493, 5.074, 14.885], [1.064, 4.396, 14.205], [10.226, 9.149, 14.088], [3.587, 8.81, 12.576], [4.102, 7.338, 18.679], [3.072, 0.631, 15.866], [0.35, 5.097, 15.566], [7.761, 9.03, 17.282], [7.385, 6.789, 15.908], [6.438, 2.265, 17.284], [3.482, 2.743, 15.239], [0.916, 1.193, 16.887], [3.337, 6.322, 17.222], [7.651, 9.175, 14.233], [1.969, 8.801, 19.598], [9.276, 3.444, 18.847], [9.591, 0.884, 18.749], [9.771, 8.976, 19.514], [6.546, 6.38, 18.76], [5.42, 5.022, 14.298]]}, "structure_after_r2SCAN": {"cell_angstrom": [10.5, 10.5, 30.0], "elements": "Si O Si O O O O O O Si O O O O Si Si O Si O Si O O O O Si O Si Si O O Si O O Si Si Si O O O Si O Si O O O Si Si Si Si O O O O O O O O O O O Si Si O O Si O O Si O O O O Hf O O O O O O O O O O O Hf Hf Hf O Hf O O O O O Hf Hf O O Hf O Hf O O O Hf O O O O Hf Hf O O Hf O O O O Hf Hf O O Hf Hf O O Hf O O Hf O O O Hf Hf O O O Hf O Hf O Hf O O O W Zr O Zr O O Zr O O O O Zr W O O W O O W O O O O O O O", "tags": "1110101011001010111000011000011000001001101011011110011011100010000111001111212221121112122211122121222212112221222121112112111221111221122122221111111111111111111111111111", "positions_angstrom": [[4.434, 10.223, 12.913], [10.23, 1.069, 10.308], [2.327, 8.663, 11.563], [9.895, 1.526, 6.252], [3.426, 3.535, 12.458], [2.95, 8.216, 5.53], [3.019, 9.854, 17.186], [3.954, 6.67, 8.955], [9.157, 2.981, 11.717], [9.52, 1.408, 11.752], [7.539, 0.433, 5.484], [5.524, 9.154, 5.455], [1.514, 7.246, 11.714], [8.316, 4.594, 7.896], [7.44, 9.569, 12.634], [4.426, 3.384, 8.778], [4.463, 10.532, 14.494], [7.147, 5.034, 8.974], [1.974, 2.324, 10.562], [0.412, 2.685, 6.795], [1.203, 8.597, 7.441], [1.874, 0.763, 8.42], [1.94, 2.366, 6.379], [7.137, 6.687, 9.34], [6.97, 8.088, 10.235], [10.326, 4.081, 6.23], [7.068, 9.426, 5.925], [8.041, 10.284, 8.525], [0.317, 2.795, 8.424], [5.402, 8.437, 10.134], [0.76, 10.382, 13.348], [9.375, 7.399, 7.476], [2.1, 6.208, 7.024], [9.219, 7.242, 5.858], [4.06, 9.236, 6.185], [2.875, 1.327, 7.23], [0.036, 1.291, 13.005], [3.12, 4.274, 8.45], [8.546, 5.795, 5.533], [8.73, 4.523, 11.527], [5.937, 10.094, 12.391], [1.636, 7.568, 6.252], [7.492, 8.109, 11.793], [5.764, 4.244, 8.425], [7.555, 4.439, 10.417], [3.397, 2.328, 11.312], [8.265, 1.59, 6.361], [4.126, 8.256, 9.196], [0.514, 6.636, 10.568], [4.539, 2.846, 10.296], [7.675, 9.547, 9.882], [0.289, 7.352, 5.325], [3.415, 0.221, 6.186], [9.905, 5.585, 11.115], [2.849, 8.816, 10.024], [9.588, 9.929, 8.189], [8.146, 5.046, 12.952], [3.747, 0.944, 12.036], [8.376, 0.306, 12.072], [7.849, 1.303, 7.939], [10.303, 8.498, 8.239], [2.657, 5.803, 8.499], [1.44, 5.832, 9.534], [7.112, 9.356, 7.557], [8.732, 4.411, 6.352], [4.313, 8.902, 7.736], [8.168, 8.371, 5.324], [0.961, 1.698, 9.445], [1.291, 9.841, 11.909], [10.391, 7.917, 9.763], [4.19, 2.051, 7.875], [7.878, 3.098, 5.859], [0.956, 10.175, 18.112], [1.956, 6.323, 15.875], [0.897, 6.408, 20.712], [10.629, 9.123, 16.734], [0.944, 4.502, 24.468], [4.504, 6.19, 20.821], [4.445, 4.503, 24.468], [0.945, 9.752, 24.469], [9.697, 2.093, 22.459], [4.34, 8.732, 20.724], [7.858, 3.481, 20.632], [7.945, 9.751, 24.468], [3.959, 9.97, 19.109], [5.974, 7.612, 20.332], [6.08, 2.405, 20.362], [4.446, 9.751, 24.469], [2.864, 7.301, 20.28], [6.196, 10.069, 22.649], [6.194, 2.096, 22.459], [9.696, 10.068, 22.648], [7.783, 8.651, 20.458], [4.645, 7.504, 15.955], [0.685, 5.058, 18.944], [2.694, 8.601, 24.04], [4.442, 7.311, 24.406], [2.716, 1.122, 18.854], [9.696, 3.352, 24.041], [0.872, 1.078, 20.861], [4.446, 5.936, 22.938], [7.947, 4.502, 24.469], [7.948, 7.31, 24.409], [4.447, 2.062, 24.416], [9.523, 7.56, 20.381], [2.695, 4.82, 22.65], [6.764, 1.291, 18.754], [4.528, 0.874, 20.718], [9.696, 4.816, 22.646], [6.196, 3.351, 24.042], [9.696, 8.6, 24.04], [8.157, 0.854, 20.792], [0.945, 7.31, 24.413], [4.447, 0.689, 22.943], [2.69, 7.347, 22.455], [5.836, 2.478, 13.492], [0.946, 2.061, 24.415], [1.113, 3.546, 20.128], [7.867, 4.944, 19.227], [10.012, 2.531, 16.966], [2.697, 2.099, 22.461], [9.315, 4.148, 15.644], [8.04, 10.104, 19.039], [2.695, 3.353, 24.044], [8.148, 1.715, 16.523], [9.917, 6.625, 14.879], [9.716, 2.172, 20.359], [6.197, 4.819, 22.651], [6.196, 7.344, 22.457], [2.745, 2.297, 20.398], [7.9, 6.166, 20.841], [0.867, 4.263, 17.029], [6.421, 3.677, 18.46], [7.947, 0.686, 22.942], [0.945, 5.938, 22.939], [2.237, 6.23, 18.534], [5.121, 1.402, 16.739], [7.945, 2.06, 24.411], [0.947, 0.688, 22.942], [5.999, 9.296, 18.788], [7.948, 5.935, 22.94], [9.699, 7.344, 22.457], [6.195, 8.601, 24.039], [2.696, 10.072, 22.652], [1.913, 0.268, 14.372], [6.56, 3.723, 15.89], [4.597, 3.576, 13.881], [6.302, 7.921, 17.136], [4.39, 3.394, 20.263], [9.17, 8.559, 15.42], [9.519, 6.209, 18.824], [4.209, 5.033, 17.027], [7.487, 5.184, 14.754], [1.037, 4.466, 13.958], [10.308, 9.276, 13.994], [3.585, 8.856, 12.573], [4.238, 7.585, 18.438], [3.134, 0.798, 15.759], [0.447, 5.232, 15.346], [7.922, 9.177, 17.139], [7.505, 6.866, 15.831], [6.547, 2.36, 17.093], [3.602, 2.877, 15.2], [1.059, 1.381, 16.716], [3.464, 6.55, 16.966], [7.701, 9.233, 14.194], [2.142, 9.041, 19.492], [9.469, 3.638, 18.672], [9.745, 1.075, 18.563], [9.954, 9.173, 19.346], [6.688, 6.575, 18.602], [5.446, 5.171, 14.114]]}, "run_times": ["melt and quench of 2 cells with the learned potential PET-MAD, 64 runs (172 atoms): 2,809 to 6,011 s each on 4 vCPUs (AMD EPYC, Intel Xeon).", "r²SCAN relaxation, 128 runs (172 atoms): 131 to 934 s each on 16 vCPUs (AMD EPYC, Intel Xeon).", "HSE06 single point, 4 runs (172 atoms): 763 to 1,164 s each on 16 vCPUs (Intel Xeon)."]}